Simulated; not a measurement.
{"formula": "Ba2Pd4GaSn", "space_group": "P-3m1", "property": "electric field gradients and quadrupole couplings", "method": {"name": "r²SCAN", "program": "our DFT code", "known_error": "In our tests on 74 crystals, 83 quadrupole couplings of various elements lay typically 10% from the measured ones, and within 25% four times in five, though small ones can be far off."}, "notes": ["The gradients are for atoms at rest. Vzz is the tensor's principal value of largest size. A coupling is the size of eQVzz/h, for the isotope's tabulated quadrupole moment Q (Stone, IAEA, INDC(NDS)-0833, 2021). A site's number counts its element's sites in the structure's order.", "Spin–orbit coupling is left out, which can move the gradients at and beside Sn. In our tests it moved some heavy elements' by next to nothing, and Bi's in Bi₂Se₃ by over half."], "caution": "Some of these results are doubtful; see the notes after them.", "values": {"sites": {"Ba": {"Vzz_1e21_V_per_m2": -15.2, "asymmetry": 0.0, "isotope": "137Ba", "quadrupole_coupling_size_MHz": 86.8, "highest_NQR_line_MHz": 43.4}, "Pd1": {"Vzz_1e21_V_per_m2": 8.99, "asymmetry": 0.0, "isotope": "105Pd", "quadrupole_coupling_size_MHz": 144, "highest_NQR_line_MHz": 43.1}, "Pd2": {"Vzz_1e21_V_per_m2": 9.85, "asymmetry": 0.0, "isotope": "105Pd", "quadrupole_coupling_size_MHz": 157, "highest_NQR_line_MHz": 47.2}, "Ga": {"Vzz_1e21_V_per_m2": 10.1, "asymmetry": 0.0, "Vzz_axis": "along c", "isotope": "69Ga", "quadrupole_coupling_size_MHz": 41.9, "highest_NQR_line_MHz": 21.0}, "Sn": {"Vzz_1e21_V_per_m2": 15.2, "asymmetry": 0.0}}}, "structure": {"cell": {"a": 4.537, "c": 11.197}, "sites": [["Ba", "2d", "1/3", "2/3", 0.2459], ["Pd", "2d", "1/3", "2/3", 0.5468], ["Pd", "2d", "1/3", "2/3", 0.9615], ["Ga", "1a", 0, 0, 0], ["Sn", "1b", 0, 0, 0.5]], "relaxed_in": "r²SCAN", "starting_structure": "a calculated one from the Open Quantum Materials Database"}, "ground_state": {"method": "r²SCAN", "program": "our DFT code", "energy_above_hull_meV_per_atom": 51, "magnetic_order": "none"}, "notes_on_the_results": {"notes": ["By Löwdin's projections, Ga's p orbital along the axis of Vzz holds 0.65 electrons, and the two across it 0.79 each on average. These counts move charge from anions to cations, so they compare only between sites with like neighbours, and to about 0.03 electron. In our tests an imbalance of under 0.2 electron followed the gradient poorly.", "The gradient at Pd1 and Pd2 is what is left of large parts that cancel. In our repeats of gradients over 0.3 × 10²¹ V/m² that passed our other checks, our DFT code's and VASP's sizes differed by over a quarter at 3 of 36 sites of Pd and 12 of 55 of Pt.", "At Ba, Pd1, Pd2 and Sn, a coarser mesh of k-points may change the gradient by up to a quarter, or by 0.04 × 10²¹ V/m² where it is small."]}, "run_times": {"this_property": ["Our DFT code, r²SCAN single point with electric field gradients, 2 runs (8 atoms): 13 s (1,125 k-points) and 15 s (1,944 k-points) on 16 vCPUs (AMD EPYC).", "Our DFT code, r²SCAN single point (8 atoms, 605 k-points): 29 s on 4 vCPUs (AMD EPYC).", "Together these used 9.4 vCPU-minutes."]}}